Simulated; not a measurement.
{"formula": "AgAsTeO6", "space_group": "P-31c", "property": "point defect", "of": {"defect": "Te on As's site"}, "method": {"name": "r²SCAN supercell at one k-point, searched from several starting structures in PBEsol, relaxed in VASP, given its energies by single points in our DFT code, corrected for its size, and set against HSE06's band edges", "program": "VASP 6.6.1 for the supercells' structures, with our DFT code for their energies, our DFT code for the band edges and the permittivity, and pydefect 0.10.1 for the correction", "known_error": "This sort of defect wasn't checked systematically, but donors' levels deeper than 0.1 eV were 0.4 eV from measured ones on average, and anion vacancies' 0.6 eV; formation energies were 0.5 eV off for Schottky and Frenkel pairs, nearly all in halides, and a like calculation of neutral oxygen vacancies was 0.8 eV off. All those tests but the oxygen vacancies' had VASP's energies for the supercells, and not our DFT code's. The cells weren't relaxed again in our DFT code, which would usually change the energies only slightly."}, "notes": ["Charges from +1 to −1 were calculated, in a supercell of 72 atoms whose images lie 10.0 Å apart. There, at one mean-value k-point, away from Γ, VASP relaxed ten defect structures with PBEsol, and then, with r²SCAN, the best at each charge that the defect held. A relaxation stops, often at its first step in the second functional, once it is predicted to gain under 4 meV more in the first or 8 meV in the second, and that gain is counted. One that runs out of steps may have up to 50 meV left. The size correction (after Kumagai and Oba) uses a static permittivity of 6.1 to 10.9 by axis.", "Only the nearest neighbours are listed, so longer bonds may be left out.", "The remaining notes are on the crystal's structure and ground state.", "r²SCAN puts Cu's and Ag's filled d levels too high, so such a compound's gap is typically 0.8 to 1.5 eV too narrow, and can close."], "caution": "Some of these results are doubtful; see the notes after them.", "values": {"host_band_gap_eV": 2.11, "stable_charges": [1, 0], "further_charges_may_be_stable": true, "transition_levels": [{"charges": "+1/0", "above_valence_band_eV": null, "below_conduction_band_eV": null}], "formation_energy_with_fermi_level_at_valence_band_top_eV": {"+1": -0.53, "0": null, "-1": 3.79}, "formation_energy_with_fermi_level_in_mid_gap_eV": 0.52, "growth_for_these_energies": {"chemical_potentials_from_elements_at_0_K_eV": {"Te": -1.65, "As": -2.56}, "in_equilibrium_with": ["solid TeO₂ from the Materials Project", "solid Ag₃AsO₄ from the Materials Project", "solid As₂Te₃O₁₁ from the Materials Project"]}, "opposite_growth": {"chemical_potentials_from_elements_at_0_K_eV": {"Te": -1.69, "As": -2.51}, "in_equilibrium_with": ["solid AgAsO₃ from the Materials Project", "solid Ag₃AsO₄ from the Materials Project", "solid As₂Te₃O₁₁ from the Materials Project"], "adds_to_formation_energy_eV": 0.09}}, "structure": {"cell": {"a": 5.023, "c": 10.606}, "sites": [["Ag", "2b", 0, 0, 0], ["As", "2c", "1/3", "2/3", 0.25], ["Te", "2d", "2/3", "1/3", 0.25], ["O", "12i", 0.0135, 0.3848, 0.1504]], "relaxed_in": "r²SCAN", "starting_structure": "a calculated one from the Alexandria database"}, "ground_state": {"method": "r²SCAN", "program": "our DFT code", "energy_above_hull_meV_per_atom": 0, "magnetic_order": "none"}, "notes_on_the_results": {"notes": ["Aligned by the mean electrostatic potential, HSE06's valence-band top lies 0.94 eV below r²SCAN's, and its conduction-band bottom 0.41 eV above r²SCAN's, whose gap is 0.76 eV with the supercell's settings. These values leave out spin–orbit coupling, which narrows the ground state's gap by 0.05 eV. Unless it is said below, a deep level stays put while those edges move, so its depth changes by that edge's shift.", "The formation energies and levels are from single points in our DFT code with r²SCAN, at the same k-point, on the structures that VASP relaxed: the perfect cell's and the defect's at charges of +1, 0 and −1. The elements' energies are our DFT code's too, as the chemical potentials are. The structures, the spins, the orbitals that decide which states count and the band masses are VASP's. So are r²SCAN's own gap and band edges above.", "The level (+1/0) isn't settled: at a charge of 0, not every starting structure settled in the search for a distortion that traps its electron. It isn't known whether the defect can turn negative.", "At a charge of +1, it has 6 O at 1.94 Å, where As had 6 O at 1.85 Å.", "At a charge of −1 it or the atoms near it can rearrange, but the best such structure that was found misses being stable by 0.16 eV where it comes nearest: it has 6 O at 2.04 to 2.21 Å, where As had 6 O at 1.85 Å, and lies 0.3 Å off the site.", "By these energies the crystal can't form from O₂ at 1000 K and 1 bar (−1.10 eV for O), so the growth that needs the least of that gas is taken, whether or not it is the best.", "At a charge of −1 the extra electrons spread widely from each of the search's usual starting structures that settled in PBEsol, whose conduction band lies too low. So three distorted starting structures were relaxed again at a k-point where that band lies 0.91 eV higher. The lowest structure that kept those electrons localised was relaxed in r²SCAN at the usual k-point, and kept them there too.", "These further numbers aren't settled. By r²SCAN's own states, at +1, 0 and −1, (+1/0) lies 0.24 eV inside the conduction band. A carrier in a wide orbital is counted from its band edge there, and moves with it from r²SCAN to HSE06. The energy of so spread an electron depends on the cell. At its one k-point, the perfect crystal's lowest empty level lies 0.64 eV above the conduction-band bottom.", "These numbers aren't settled, and are only for information. With the Fermi level at the valence-band top, the formation energy came out at 1.52 eV or less at a charge of 0. A bound isn't a run's energy, but that of the next charge with a weakly bound carrier added.", "With the Fermi level less than 0.53 eV above the valence-band top its energy is below zero, so it would form until it had pushed the Fermi level back."]}, "run_times": {"this_property": ["Our DFT code, r²SCAN single point (18 atoms, 48 k-points): 11 s on 4 vCPUs (Intel Xeon).", "Our DFT code, HSE06 single point with band energies (18 atoms, 75 k-points, bands at 3 k-points): 97 s on 16 vCPUs (Intel Xeon).", "Our DFT code, r²SCAN single point with band energies (18 atoms, 108 k-points, bands at 4 k-points): 17 s on 4 vCPUs (Intel Xeon).", "Our DFT code, r²SCAN DFPT Γ-point phonons, permittivity and Born charges with their ground state (18 atoms, 108 k-points, further k-points of its own for the field's response): 1.8 min on 16 vCPUs (Intel Xeon).", "pydefect, finite-size charge corrections, 10 runs: 2 to 3 s each on 4 vCPUs (AMD EPYC), summing to 25 s.", "Our DFT code, r²SCAN single point, 4 runs (72 atoms, 1 k-point): from 21 s (charged cell) to 1.7 min (spin-polarised) on 4 vCPUs (Intel Xeon), summing to 3.3 min.", "Its runs, timed or not, include those on the perfect crystal, and any on an element, but not those behind its hull of competing phases."]}}